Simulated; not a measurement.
{"formula": "RhPtZnIn", "space_group": "F-43m", "property": "relaxed structure and formation energy", "method": {"name": "r²SCAN", "program": "our DFT code", "known_error": "On alloys and other crystals with few anions or none in our tests, it missed measured formation enthalpies by 0.05 eV per atom and volumes by 1.5% on average. Its competing phases and elements may have used any of our builds. Put on one zero, their energies agreed within 0.13 meV per atom in nine of ten, but about one magnetic run in fifty ended in another state."}, "notes": ["A learned potential took the relaxation's first steps, and DFT finished it. No distortion of lower symmetry was looked for, except any that an order of spins or orbitals brings, so the crystal may be unstable against one.", "The values with spin–orbit coupling rest on a further run, with no atom moved and the spins started along c. All the others leave it out. In our tests on six compounds, our DFT code and VASP differed by 0.01 eV per atom on average in the coupling's effect on the formation energy.", "The hull is built from a list of measured and predicted phases of these elements, in the same method. Most of those were relaxed by a learned potential and then loosely by DFT, which in a few left the potential's cell as it was.", "In our tests the cohesive energies of 22 transition metals missed by 0.4 eV per atom on average, and a compound carries its elements' errors in proportion.", "The states at the Fermi level are averaged over about 0.1 eV.", "The formation energy is relative to fcc Rh, fcc Pt, hcp Zn and tetragonal In.", "Our list of phases has no other structure of this formula, so none was compared."], "caution": "Some of these results are doubtful; see the notes after them.", "values": {"formation_energy_eV_per_atom": -0.51, "energy_above_hull_meV_per_atom": 66, "cohesive_energy_eV_per_atom": 4.26, "band_gap_eV": 0.0, "states_at_fermi_level_per_eV_per_atom": 0.57, "unenhanced_sommerfeld_coefficient_mJ_per_K2_per_mol_of_atoms": 1.34, "density_g_per_cm3": 12.88, "volume_Å3_per_atom": 15.41, "magnetic_order": "ferromagnetic", "kind_of_order_is_decided_in_this_method": false, "net_moment_μB_per_formula_unit": 0.16, "formation_energy_with_spin_orbit_eV_per_atom": -0.491, "band_gap_with_spin_orbit_eV": 0.0, "states_at_fermi_level_with_spin_orbit_per_eV_per_atom": 0.58, "dimensions_of_bonding": 3, "is_polar": false, "nearest_neighbours_Å": {"Pt–Zn": 2.72, "Rh–In": 2.72}, "neighbours": {"Rh": "4 In at 2.72 Å, 4 Zn at 2.72 Å and 6 Pt at 3.14 Å", "Pt": "4 Zn at 2.72 Å, 4 In at 2.72 Å and 6 Rh at 3.14 Å", "Zn": "4 Pt at 2.72 Å, 4 Rh at 2.72 Å and 6 In at 3.14 Å", "In": "4 Rh at 2.72 Å, 4 Pt at 2.72 Å and 6 Zn at 3.14 Å"}, "lowest_mixture_of_other_formulas": [{"formula": "RhPtZn2", "space_group": "Fm-3m", "share_of_atoms": 0.5, "formation_energy_eV_per_atom": -0.58, "structure_is_from": "the Materials Project"}, {"formula": "PtIn", "space_group": "P6_3/mmc", "share_of_atoms": 0.25, "formation_energy_eV_per_atom": -0.626, "structure_is_from": "OQMD"}, {"formula": "RhIn", "space_group": "Pm-3m", "share_of_atoms": 0.25, "formation_energy_eV_per_atom": -0.515, "structure_is_from": "the Materials Project"}], "energy_above_that_mixture_meV_per_atom": 66}, "structure": {"cell": {"a": 6.271}, "sites": [["Rh", "4a", 0, 0, 0], ["Pt", "4b", 0.5, 0.5, 0.5], ["Zn", "4c", 0.25, 0.25, 0.25], ["In", "4d", 0.75, 0.75, 0.75]], "relaxed_in": "r²SCAN", "before_relaxation": {"source": "a calculated one from the Alexandria database", "space_group": "F-43m", "cell": {"a": 6.339}, "sites": [["Rh", "4a", 0, 0, 0], ["Pt", "4b", 0.5, 0.5, 0.5], ["Zn", "4c", 0.25, 0.25, 0.25], ["In", "4d", 0.75, 0.75, 0.75]]}}, "notes_on_the_results": {"notes": ["The magnetic order is undecided, since the lowest states are too close to rank with confidence. DFT often gives a metal weak moments that the real one lacks, so this one's may not be real."]}, "run_times": {"relaxation_and_ground_state": ["The learned potential PET-MAD, first guess at the structure, which DFT may not use (4 atoms): 7 s on 4 vCPUs (AMD EPYC).", "Our DFT code, r²SCAN single point, 7 runs: from 6 s (4 atoms, 8×8×8 k-mesh, light settings) to 29 s (8 atoms, 256 k-points, spin-polarised, light settings) on 4 vCPUs (Intel Xeon), summing to 99 s.", "Our DFT code, r²SCAN relaxation, 3 runs (4 atoms, 4 steps): from 18 s (9×9×9 k-mesh, spin-polarised) to 31 s (15×15×15 k-mesh) on 4 vCPUs (Intel Xeon), summing to 74 s.", "Our DFT code, r²SCAN relaxation, 2 runs (4 atoms, 15×15×15 k-mesh, spin-polarised, 4 steps): 11 s each on 16 vCPUs (Intel Xeon).", "Our DFT code, r²SCAN single point with band energies (4 atoms, 15×15×15 k-mesh, bands at 132 k-points, spin-polarised): 40 s on 4 vCPUs (Intel Xeon).", "Our DFT code, r²SCAN single point with density of states (4 atoms, 13×13×13 k-mesh, spin-polarised): 30 s on 4 vCPUs (Intel Xeon).", "Our DFT code, r²SCAN+SOC single point with density of states (4 atoms, 13×13×13 k-mesh): 46 s on 16 vCPUs (Intel Xeon).", "Together these used 35 vCPU-minutes."]}}